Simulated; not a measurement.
{"formula": "CsNaMgI4", "space_group": "P2_1/m", "property": "electric field gradients and quadrupole couplings", "method": {"name": "r²SCAN+rVV10", "program": "dft", "known_error": "In our tests on 74 crystals, 83 quadrupole couplings of various elements lay typically 10% from the measured ones, and within 25% four times in five, though small ones can be far off."}, "notes": ["The gradients are for atoms at rest. Vzz is the tensor's principal value of largest size. A coupling is the size of eQVzz/h, for the isotope's tabulated quadrupole moment Q (Stone, IAEA, INDC(NDS)-0833, 2021). A site's number counts its element's sites in the structure's order.", "Spin–orbit coupling is left out, which can move the gradients at and beside I. In our tests it moved some heavy elements' by next to nothing, and Bi's in Bi₂Se₃ by over half.", "The remaining notes are on the crystal's structure and ground state.", "The gap of a halide in r²SCAN+rVV10 is typically 25 to 35% too narrow, by our tests.", "With spin–orbit coupling a gap in r²SCAN+rVV10 is usually too narrow, so it needn't be nearer the real one than the gap without."], "values": {"sites": {"Cs": {"Vzz_1e21_V_per_m2": -3.35, "asymmetry": 0.2, "isotope": "133Cs", "quadrupole_coupling_size_MHz": 0.278, "highest_NQR_line_MHz": 0.059}, "Na": {"Vzz_1e21_V_per_m2": -0.62, "asymmetry": 0.46, "isotope": "23Na", "quadrupole_coupling_size_MHz": 1.55, "highest_NQR_line_MHz": 0.804}, "Mg": {"Vzz_1e21_V_per_m2": 0.47, "asymmetry": 0.63, "isotope": "25Mg", "quadrupole_coupling_size_MHz": 2.26, "highest_NQR_line_MHz": 0.636}, "I1": {"Vzz_1e21_V_per_m2": 20.3, "asymmetry": 0.47, "Vzz_axis": "towards a neighbouring Mg", "isotope": "127I", "quadrupole_coupling_size_MHz": 339, "highest_NQR_line_MHz": 97.6}, "I2": {"Vzz_1e21_V_per_m2": 18.2, "asymmetry": 0.05, "Vzz_axis": "towards a neighbouring Mg", "isotope": "127I", "quadrupole_coupling_size_MHz": 303, "highest_NQR_line_MHz": 90.8}, "I3": {"Vzz_1e21_V_per_m2": 13.0, "asymmetry": 0.27, "Vzz_axis": "towards a neighbouring Mg", "isotope": "127I", "quadrupole_coupling_size_MHz": 216, "highest_NQR_line_MHz": 63.8}}}, "structure": {"cell": {"a": 7.418, "b": 8.144, "c": 10.243, "beta": 108.13}, "sites": [["Cs", "2e", 0.2272, 0.25, 0.057], ["Na", "2e", 0.2023, 0.25, 0.5421], ["Mg", "2e", 0.7823, 0.25, 0.6769], ["I", "2e", 0.5358, 0.25, 0.4213], ["I", "2e", 0.6222, 0.25, 0.8811], ["I", "4f", 0.0336, -0.0052, 0.7166]], "relaxed_in": "r²SCAN+rVV10", "starting_structure": "a calculated one from the Alexandria database"}, "ground_state": {"method": "r²SCAN+rVV10", "program": "dft", "energy_above_hull_meV_per_atom": 49, "magnetic_order": "none"}, "notes_on_the_results": {"notes": ["By Löwdin's projections, I1's p orbital along the axis of Vzz holds 1.79 electrons, and the two across it 1.93 each on average; I2's p orbital along the axis of Vzz holds 1.79 electrons, and the two across it 1.89 each on average; I3's p orbital along the axis of Vzz holds 1.83 electrons, and the two across it 1.88 each on average. These counts move charge from anions to cations, so they compare only between sites with like neighbours, and to about 0.03 electron. In our tests an imbalance of under 0.2 electron followed the gradient poorly."]}, "run_times": {"this_property": ["r²SCAN+rVV10 single point with electric field gradients (14 atoms, 72 k-points): 16 s on 16 vCPUs (Intel Xeon).", "r²SCAN+rVV10 single point (14 atoms, 72 k-points): 32 s on 16 vCPUs (Intel Xeon).", "Together these used 13 vCPU-minutes."]}}